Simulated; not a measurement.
{"formula": "AuPS2", "space_group": "Cm", "property": "effective masses", "method": {"name": "r²SCAN+rVV10 without spin–orbit coupling or phonons, as the bare bands' conductivity masses, averaged over each edge's carriers at 300 K", "program": "The DFT code and BoltzTraP2 26.3.1", "known_error": "In our tests against HSE06 with spin–orbit coupling, r²SCAN's mean masses were 8% off for the electrons of 12 semiconductors and 13% off for the holes of nine, which were mostly too light."}, "notes": ["The layers lie in the bc plane.", "A carrier's mass is the harmonic mean over directions.", "The distance to the next band is the least at one k-point, among the states within 0.1 eV of the edge.", "Spin–orbit coupling on its heavy atoms can change the masses markedly.", "Coordinates of k are in the reciprocal axes of the conventional cell."], "caution": "Some of these results are doubtful; see the notes after them.", "structure": {"cell": {"a": 11.543, "b": 3.591, "c": 4.294, "beta": 103.3}, "sites": [["Au", "2a", 0, 0, 0], ["P", "2a", 0.4394, 0, 0.2854], ["S", "2a", 0.282, 0, 0.3755], ["S", "2a", 0.5781, 0, 0.7058]], "relaxed_in": "r²SCAN+rVV10", "starting_structure": "a calculated one from the Alexandria database"}, "values": {"electron_mass_mₑ": 0.4, "electron_masses_by_direction_mₑ": {"along b": 0.22, "at 26° from [10−1]": 0.38, "at 24° from [101]": 3.1}, "electron_mass_within_layers_mₑ": 0.31, "electron_density_of_states_mass_mₑ": 1.3, "effective_density_of_conduction_states_at_300_K_per_cm3": 3.9e+19, "conduction_bottom_at": "near k = (0.96, 0.27, −0.5)", "distance_to_the_next_conduction_band_eV": 3.03, "hole_mass_mₑ": 0.85, "hole_masses_by_direction_mₑ": {"along b": 0.41, "at 11° from a": 1.1, "at 11° from the normal to the ab plane": 7.0}, "hole_mass_within_layers_mₑ": 0.73, "hole_density_of_states_mass_mₑ": 1.5, "effective_density_of_valence_states_at_300_K_per_cm3": 4.4e+19, "valence_top_at": "zone-boundary point k = (1, 0, 0)", "distance_to_the_next_valence_band_eV": 0.69}, "ground_state": {"method": "r²SCAN+rVV10", "program": "dft", "energy_above_hull_meV_per_atom": 18, "magnetic_order": "none"}, "notes_on_the_results": {"notes": ["HSE06 puts the conduction bottom near k = (0, 0.43, 0), so the electrons' masses may differ from these.", "The remaining notes are on the crystal's structure and ground state.", "At its size, the gap in r²SCAN+rVV10 is typically 20 to 40% too narrow, by our tests, and can be under half the real one."]}, "run_times": {"this_property": ["r²SCAN+rVV10 single point with band energies, 6 runs (4 atoms, 280 k-points): from 9 s (bands at 1 k-point) to 16 s (bands at 320 k-points) on 4 vCPUs (AMD EPYC), summing to 76 s.", "BoltzTraP2, band interpolation and Boltzmann transport (4 atoms, 2 bands, 671 irreducible k-points): 21 s on 4 vCPUs (Intel Xeon).", "Together these used 6.5 vCPU-minutes."]}}